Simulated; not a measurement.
{"series": "Ions by the loss of F from GeF(NH2)ₙ, in the gas", "what_changes": "the number of NH2 ligands, n", "about": "These values are gathered from the members' own records, and the series may have further members that aren't given here. A pair of members is compared in the methods that have both. The methods disagree on it if two put it in opposite orders, each by more than any stated margin, and it's otherwise too close to tell if one is within that margin. Signs are counted likewise. A percentage is null where the mean size is within the margin. Agreement between methods doesn't show that they're right.", "quantities": [{"quantity": "the threshold at 0 K of dissociative attachment, with the electron on what is lost, in eV", "methods_and_checks": ["A threshold is the least energy that an electron has to bring for the parts at rest, with no barrier or resonance calculated, and a negative one means that the step gives out energy. Single points in PySCF, in a triple-zeta basis with diffuse functions (quadruple zeta for CCSD(T)), on ωB97X-D3(BJ) structures, with a shared spin–orbit shift and, unless the value is vertical, zero-point energy. A member may never have been made. Each ion has the lowest form that any start reached. Other isomers weren't searched for, and may lie lower. Thresholds of attachment aren't checked against measurements."], "members": [{"member": "e⁻ + GeF → Ge + F⁻", "note": "One determinant may give only part of the spin–orbit lowering of the free Ge, so thresholds that produce it may be too high.", "ωB97M-V": 1.94, "PBE0-D3(BJ)": 1.96, "r²SCAN-D4": 2.04, "B2GP-PLYP-D3(BJ)": 1.91, "CCSD(T)": 1.89}, {"member": "e⁻ + GeF(NH2) → Ge(NH2) + F⁻", "ωB97M-V": 2.18, "PBE0-D3(BJ)": 2.14, "r²SCAN-D4": 2.2, "B2GP-PLYP-D3(BJ)": 2.14, "CCSD(T)": 2.18}, {"member": "e⁻ + GeF(NH2)2 → Ge(NH2)2 + F⁻", "ωB97M-V": -0.12, "PBE0-D3(BJ)": 0.05, "r²SCAN-D4": 0.15, "B2GP-PLYP-D3(BJ)": -0.09, "CCSD(T)": -0.08}, {"member": "e⁻ + GeF(NH2)3 → Ge(NH2)3 + F⁻", "ωB97M-V": 2.27, "PBE0-D3(BJ)": 2.21, "r²SCAN-D4": 2.17, "B2GP-PLYP-D3(BJ)": 2.26, "CCSD(T)": 2.37}], "agreement": {"margin": 0.05, "all methods": {"on_each_member's_sign": {"agree": 3, "disagree": 1}, "on_each_pair's_order": {"agree": 5, "disagree": 0, "too_close_to_tell": 1}}, "PBE0-D3(BJ) against ωB97M-V": {"on_each_member's_sign": {"agree": 3, "disagree": 0, "too_close_to_tell": 1}, "on_each_pair's_order": {"agree": 6, "disagree": 0}, "mean_difference": 0.0225, "mean_absolute_difference_as_percent_of_the_mean_size": 4.5, "mean_absolute_difference_in_changes_between_members_as_percent_of_their_mean_size": 10.1}, "r²SCAN-D4 against ωB97M-V": {"on_each_member's_sign": {"agree": 3, "disagree": 1}, "on_each_pair's_order": {"agree": 5, "disagree": 0, "too_close_to_tell": 1}, "mean_difference": 0.0725, "mean_absolute_difference_as_percent_of_the_mean_size": 7.5, "mean_absolute_difference_in_changes_between_members_as_percent_of_their_mean_size": 16.1}, "B2GP-PLYP-D3(BJ) against ωB97M-V": {"on_each_member's_sign": {"agree": 4, "disagree": 0}, "on_each_pair's_order": {"agree": 6, "disagree": 0}, "mean_difference": -0.0125, "mean_absolute_difference_as_percent_of_the_mean_size": 1.7, "mean_absolute_difference_in_changes_between_members_as_percent_of_their_mean_size": 3.1}, "CCSD(T) against ωB97M-V": {"on_each_member's_sign": {"agree": 4, "disagree": 0}, "on_each_pair's_order": {"agree": 6, "disagree": 0}, "mean_difference": 0.0225, "mean_absolute_difference_as_percent_of_the_mean_size": 2.9, "mean_absolute_difference_in_changes_between_members_as_percent_of_their_mean_size": 6.6}}}, {"quantity": "the threshold at 0 K of dissociative ionisation, in eV", "methods_and_checks": ["A threshold is the least energy that an electron has to bring for the parts at rest, with no barrier or resonance calculated, and a negative one means that the step gives out energy. Single points in PySCF, in a triple-zeta basis with diffuse functions (quadruple zeta for CCSD(T)), on ωB97X-D3(BJ) structures, with a shared spin–orbit shift and, unless the value is vertical, zero-point energy. A member may never have been made. Each ion has the lowest form that any start reached. Other isomers weren't searched for, and may lie lower. The check that follows covers only the members that are marked as within it. On 16 measured thresholds of dissociative ionisation (of halomethanes, three hydrides and three carbonyls), ωB97M-V is off by a mean of 0.25 eV (2.1%), which passes the limit of 3% that was set beforehand, as do its trends."], "members": [{"member": "e⁻ + GeF → Ge⁺ + F + 2 e⁻", "ωB97M-V": 12.93, "PBE0-D3(BJ)": 13.0, "r²SCAN-D4": 13.28, "B2GP-PLYP-D3(BJ)": 12.98, "CCSD(T)": 13.03}, {"member": "e⁻ + GeF(NH2) → Ge(NH2)⁺ + F + 2 e⁻", "ωB97M-V": 12.27, "PBE0-D3(BJ)": 12.26, "r²SCAN-D4": 12.47, "B2GP-PLYP-D3(BJ)": 12.3, "CCSD(T)": 12.37}, {"member": "e⁻ + GeF(NH2)2 → Ge(NH2)2⁺ + F + 2 e⁻", "ωB97M-V": 11.9, "PBE0-D3(BJ)": 11.81, "r²SCAN-D4": 11.94, "B2GP-PLYP-D3(BJ)": 11.9, "CCSD(T)": 12.0}, {"member": "e⁻ + GeF(NH2)3 → Ge(NH2)3⁺ + F + 2 e⁻", "ωB97M-V": 11.63, "PBE0-D3(BJ)": 11.5, "r²SCAN-D4": 11.66, "B2GP-PLYP-D3(BJ)": 11.62, "CCSD(T)": 11.73}], "agreement": {"margin": 0.05, "all methods": {"on_each_member's_sign": {"agree": 4, "disagree": 0}, "on_each_pair's_order": {"agree": 6, "disagree": 0}}, "PBE0-D3(BJ) against ωB97M-V": {"on_each_member's_sign": {"agree": 4, "disagree": 0}, "on_each_pair's_order": {"agree": 6, "disagree": 0}, "mean_difference": -0.04, "mean_absolute_difference_as_percent_of_the_mean_size": 0.6, "mean_absolute_difference_in_changes_between_members_as_percent_of_their_mean_size": 15.9}, "r²SCAN-D4 against ωB97M-V": {"on_each_member's_sign": {"agree": 4, "disagree": 0}, "on_each_pair's_order": {"agree": 6, "disagree": 0}, "mean_difference": 0.155, "mean_absolute_difference_as_percent_of_the_mean_size": 1.3, "mean_absolute_difference_in_changes_between_members_as_percent_of_their_mean_size": 26.2}, "B2GP-PLYP-D3(BJ) against ωB97M-V": {"on_each_member's_sign": {"agree": 4, "disagree": 0}, "on_each_pair's_order": {"agree": 6, "disagree": 0}, "mean_difference": 0.0175, "mean_absolute_difference_as_percent_of_the_mean_size": 0.2, "mean_absolute_difference_in_changes_between_members_as_percent_of_their_mean_size": 4.9}, "CCSD(T) against ωB97M-V": {"on_each_member's_sign": {"agree": 4, "disagree": 0}, "on_each_pair's_order": {"agree": 6, "disagree": 0}, "mean_difference": 0.1, "mean_absolute_difference_as_percent_of_the_mean_size": 0.8, "mean_absolute_difference_in_changes_between_members_as_percent_of_their_mean_size": 0.0}}}, {"quantity": "the threshold at 0 K of dissociative attachment, with the electron on what remains, in eV", "methods_and_checks": ["A threshold is the least energy that an electron has to bring for the parts at rest, with no barrier or resonance calculated, and a negative one means that the step gives out energy. Single points in PySCF, in a triple-zeta basis with diffuse functions (quadruple zeta for CCSD(T)), on ωB97X-D3(BJ) structures, with a shared spin–orbit shift and, unless the value is vertical, zero-point energy. A member may never have been made. Each ion has the lowest form that any start reached. Other isomers weren't searched for, and may lie lower. Thresholds of attachment aren't checked against measurements."], "members": [{"member": "e⁻ + GeF → Ge⁻ + F", "ωB97M-V": 4.12, "PBE0-D3(BJ)": 3.86, "r²SCAN-D4": 3.89, "B2GP-PLYP-D3(BJ)": 4.1, "CCSD(T)": 3.96}, {"member": "e⁻ + GeF(NH2) → Ge(NH2)⁻ + F", "ωB97M-V": 5.36, "PBE0-D3(BJ)": 5.08, "r²SCAN-D4": 5.14, "B2GP-PLYP-D3(BJ)": 5.33, "CCSD(T)": 5.29}, {"member": "e⁻ + GeF(NH2)3 → Ge(NH2)3⁻ + F", "ωB97M-V": 4.07, "PBE0-D3(BJ)": 4.05, "r²SCAN-D4": 4.1, "B2GP-PLYP-D3(BJ)": 4.14, "CCSD(T)": 4.15}], "agreement": {"margin": 0.05, "all methods": {"on_each_member's_sign": {"agree": 3, "disagree": 0}, "on_each_pair's_order": {"agree": 2, "disagree": 0, "too_close_to_tell": 1}}, "PBE0-D3(BJ) against ωB97M-V": {"on_each_member's_sign": {"agree": 3, "disagree": 0}, "on_each_pair's_order": {"agree": 2, "disagree": 0, "too_close_to_tell": 1}, "mean_difference": -0.187, "mean_absolute_difference_as_percent_of_the_mean_size": 4.1, "mean_absolute_difference_in_changes_between_members_as_percent_of_their_mean_size": 20.2}, "r²SCAN-D4 against ωB97M-V": {"on_each_member's_sign": {"agree": 3, "disagree": 0}, "on_each_pair's_order": {"agree": 2, "disagree": 0, "too_close_to_tell": 1}, "mean_difference": -0.14, "mean_absolute_difference_as_percent_of_the_mean_size": 3.5, "mean_absolute_difference_in_changes_between_members_as_percent_of_their_mean_size": 20.2}, "B2GP-PLYP-D3(BJ) against ωB97M-V": {"on_each_member's_sign": {"agree": 3, "disagree": 0}, "on_each_pair's_order": {"agree": 2, "disagree": 0, "too_close_to_tell": 1}, "mean_difference": 0.00667, "mean_absolute_difference_as_percent_of_the_mean_size": 0.9, "mean_absolute_difference_in_changes_between_members_as_percent_of_their_mean_size": 7.8}, "CCSD(T) against ωB97M-V": {"on_each_member's_sign": {"agree": 3, "disagree": 0}, "on_each_pair's_order": {"agree": 2, "disagree": 0, "too_close_to_tell": 1}, "mean_difference": -0.05, "mean_absolute_difference_as_percent_of_the_mean_size": 2.3, "mean_absolute_difference_in_changes_between_members_as_percent_of_their_mean_size": 18.6}}}]}